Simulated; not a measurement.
{"series": "Ions by the loss of Cl from TiClX, in the gas", "what_changes": "the ligand X", "about": "These values are gathered from the members' own records, and the series may have further members that aren't given here. A pair of members is compared in the methods that have both. The methods disagree on it if two put it in opposite orders, each by more than any stated margin, and it's otherwise too close to tell if one is within that margin. Signs are counted likewise. A percentage is null where the mean size is within the margin. Agreement between methods doesn't show that they're right.", "quantities": [{"quantity": "the threshold at 0 K of dissociative attachment, with the electron on what is lost, in eV", "methods_and_checks": ["A threshold is the least energy that an electron has to bring for the parts at rest, with no barrier or resonance calculated, and a negative one means that the step gives out energy. Single points in PySCF, in a triple-zeta basis with diffuse functions (quadruple zeta for CCSD(T)), on ωB97X-D3(BJ) structures, with a shared spin–orbit shift and, unless the value is vertical, zero-point energy. A member may never have been made. Each ion has the lowest form that any start reached. Other isomers weren't searched for, and may lie lower. Thresholds of attachment aren't checked against measurements."], "members": [{"member": "e⁻ + TiCpCl → TiCp + Cl⁻ (X = Cp)", "note": "The doublet of TiCp lies too close to its quartet to be sure of its spin.", "ωB97M-V": 1.96, "PBE0-D3(BJ)": 1.92, "r²SCAN-D4": 1.95, "B2GP-PLYP-D3(BJ)": 1.98, "CCSD(T)": 1.99}, {"member": "e⁻ + TiHCl → TiH + Cl⁻ (X = H)", "ωB97M-V": 1.32, "PBE0-D3(BJ)": 1.27, "r²SCAN-D4": 1.28, "B2GP-PLYP-D3(BJ)": 1.41, "CCSD(T)": 1.48}, {"member": "e⁻ + TiMeCl → TiMe + Cl⁻ (X = Me)", "ωB97M-V": 1.39, "PBE0-D3(BJ)": 1.35, "r²SCAN-D4": 1.37, "B2GP-PLYP-D3(BJ)": 1.47, "CCSD(T)": 1.55}, {"member": "e⁻ + TiEtCl → TiEt + Cl⁻ (X = Et)", "note": "TiEtCl has 1 further Ti–H contact at a bonding distance (2.10 Å).", "ωB97M-V": 1.48, "PBE0-D3(BJ)": 1.44, "r²SCAN-D4": 1.49, "B2GP-PLYP-D3(BJ)": 1.55, "CCSD(T)": 1.64}, {"member": "e⁻ + TiFCl → TiF + Cl⁻ (X = F)", "ωB97M-V": 1.38, "PBE0-D3(BJ)": 1.37, "r²SCAN-D4": 1.41, "B2GP-PLYP-D3(BJ)": 1.49, "CCSD(T)": 1.56}, {"member": "e⁻ + TiClBr → TiBr + Cl⁻ (X = Br)", "ωB97M-V": 1.43, "PBE0-D3(BJ)": 1.41, "r²SCAN-D4": 1.41, "B2GP-PLYP-D3(BJ)": 1.55, "CCSD(T)": 1.63}, {"member": "e⁻ + TiClI → TiI + Cl⁻ (X = I)", "ωB97M-V": 1.42, "PBE0-D3(BJ)": 1.41, "r²SCAN-D4": 1.4, "B2GP-PLYP-D3(BJ)": 1.54, "CCSD(T)": 1.63}, {"member": "e⁻ + TiCl(NH2) → Ti(NH2) + Cl⁻ (X = NH2, amido)", "ωB97M-V": 1.5, "PBE0-D3(BJ)": 1.47, "r²SCAN-D4": 1.52, "B2GP-PLYP-D3(BJ)": 1.59, "CCSD(T)": 1.65}, {"member": "e⁻ + TiCl(NMe2) → Ti(NMe2) + Cl⁻ (X = NMe2, dimethylamido)", "note": "The doublet of Ti(NMe2) lies too close to its quartet to be sure of its spin.", "ωB97M-V": 1.56, "PBE0-D3(BJ)": 1.55, "r²SCAN-D4": 1.61, "B2GP-PLYP-D3(BJ)": 1.66, "CCSD(T)": 1.72}, {"member": "e⁻ + TiCl(OH) → Ti(OH) + Cl⁻ (X = OH, hydroxo)", "note": "The doublet of Ti(OH) lies too close to its quartet to be sure of its spin.", "ωB97M-V": 1.61, "PBE0-D3(BJ)": 1.59, "r²SCAN-D4": 1.62, "B2GP-PLYP-D3(BJ)": 1.76, "CCSD(T)": 1.83}, {"member": "e⁻ + TiCl(OMe) → Ti(OMe) + Cl⁻ (X = OMe, methoxo)", "note": "The methods disagree on the spin of Ti(OMe): the doublet is lower in ωB97M-V, by up to 0.06 eV. The relaxed Ti(OMe) is taken as the quartet in every method.", "ωB97M-V": 1.69, "PBE0-D3(BJ)": 1.69, "r²SCAN-D4": 1.73, "B2GP-PLYP-D3(BJ)": 1.87, "CCSD(T)": 1.92}, {"member": "e⁻ + TiCl(OEt) → Ti(OEt) + Cl⁻ (X = OEt, ethoxo)", "note": "The methods disagree on the spin of Ti(OEt): the doublet is lower in ωB97M-V, by up to 0.07 eV. The relaxed Ti(OEt) is taken as the quartet in every method.", "ωB97M-V": 1.7, "PBE0-D3(BJ)": 1.7, "r²SCAN-D4": 1.73, "B2GP-PLYP-D3(BJ)": 1.88, "CCSD(T)": 1.93}], "agreement": {"margin": 0.05, "all methods": {"on_each_member's_sign": {"agree": 12, "disagree": 0}, "on_each_pair's_order": {"agree": 53, "disagree": 0, "too_close_to_tell": 13}}, "PBE0-D3(BJ) against ωB97M-V": {"on_each_member's_sign": {"agree": 12, "disagree": 0}, "on_each_pair's_order": {"agree": 55, "disagree": 0, "too_close_to_tell": 11}, "mean_difference": -0.0225, "mean_absolute_difference_as_percent_of_the_mean_size": 1.5, "mean_absolute_difference_in_changes_between_members_as_percent_of_their_mean_size": 9.9}, "r²SCAN-D4 against ωB97M-V": {"on_each_member's_sign": {"agree": 12, "disagree": 0}, "on_each_pair's_order": {"agree": 56, "disagree": 0, "too_close_to_tell": 10}, "mean_difference": 0.00667, "mean_absolute_difference_as_percent_of_the_mean_size": 1.6, "mean_absolute_difference_in_changes_between_members_as_percent_of_their_mean_size": 16.6}, "B2GP-PLYP-D3(BJ) against ωB97M-V": {"on_each_member's_sign": {"agree": 12, "disagree": 0}, "on_each_pair's_order": {"agree": 53, "disagree": 0, "too_close_to_tell": 13}, "mean_difference": 0.109, "mean_absolute_difference_as_percent_of_the_mean_size": 7.1, "mean_absolute_difference_in_changes_between_members_as_percent_of_their_mean_size": 26.1}, "CCSD(T) against ωB97M-V": {"on_each_member's_sign": {"agree": 12, "disagree": 0}, "on_each_pair's_order": {"agree": 53, "disagree": 0, "too_close_to_tell": 13}, "mean_difference": 0.174, "mean_absolute_difference_as_percent_of_the_mean_size": 11.3, "mean_absolute_difference_in_changes_between_members_as_percent_of_their_mean_size": 27.9}}}, {"quantity": "the threshold at 0 K of dissociative ionisation, in eV", "methods_and_checks": ["A threshold is the least energy that an electron has to bring for the parts at rest, with no barrier or resonance calculated, and a negative one means that the step gives out energy. Single points in PySCF, in a triple-zeta basis with diffuse functions (quadruple zeta for CCSD(T)), on ωB97X-D3(BJ) structures, with a shared spin–orbit shift and, unless the value is vertical, zero-point energy. A member may never have been made. Each ion has the lowest form that any start reached. Other isomers weren't searched for, and may lie lower. The check that follows covers only the members that are marked as within it. On 16 measured thresholds of dissociative ionisation (of halomethanes, three hydrides and three carbonyls), ωB97M-V is off by a mean of 0.25 eV (2.1%), which passes the limit of 3% that was set beforehand, as do its trends."], "members": [{"member": "e⁻ + TiCpCl → TiCp⁺ + Cl + 2 e⁻ (X = Cp)", "ωB97M-V": 10.95, "PBE0-D3(BJ)": 10.94, "r²SCAN-D4": 11.05, "B2GP-PLYP-D3(BJ)": 11.02, "CCSD(T)": 11.09}, {"member": "e⁻ + TiHCl → TiH⁺ + Cl + 2 e⁻ (X = H)", "ωB97M-V": 11.4, "PBE0-D3(BJ)": 11.49, "r²SCAN-D4": 11.7, "B2GP-PLYP-D3(BJ)": 11.45, "CCSD(T)": 11.57}, {"member": "e⁻ + TiMeCl → TiMe⁺ + Cl + 2 e⁻ (X = Me)", "ωB97M-V": 11.24, "PBE0-D3(BJ)": 11.31, "r²SCAN-D4": 11.52, "B2GP-PLYP-D3(BJ)": 11.29, "CCSD(T)": 11.46}, {"member": "e⁻ + TiEtCl → TiEt⁺ (rearranged) + Cl + 2 e⁻ (X = Et)", "note": "TiEtCl has 1 further Ti–H contact at a bonding distance (2.10 Å). TiEt⁺ has 1 new Ti–C contact at a bonding distance (2.41 Å) and 1 new Ti–H contact at a bonding distance (2.01 Å). So this value isn't comparable with an intact ion's.", "ωB97M-V": 10.92, "PBE0-D3(BJ)": 10.97, "r²SCAN-D4": 11.16, "B2GP-PLYP-D3(BJ)": 11.0, "CCSD(T)": 11.13}, {"member": "e⁻ + TiFCl → TiF⁺ + Cl + 2 e⁻ (X = F)", "ωB97M-V": 11.79, "PBE0-D3(BJ)": 11.89, "r²SCAN-D4": 12.12, "B2GP-PLYP-D3(BJ)": 11.89, "CCSD(T)": 12.0}, {"member": "e⁻ + TiClBr → TiBr⁺ + Cl + 2 e⁻ (X = Br)", "note": "In r²SCAN-D4, TiBr⁺ slid away from the electronic state that it started in.", "ωB97M-V": 11.91, "PBE0-D3(BJ)": 11.96, "r²SCAN-D4": 12.02, "B2GP-PLYP-D3(BJ)": 11.98, "CCSD(T)": 12.13}, {"member": "e⁻ + TiClI → TiI⁺ + Cl + 2 e⁻ (X = I)", "ωB97M-V": 11.83, "PBE0-D3(BJ)": 11.79, "r²SCAN-D4": 11.87, "B2GP-PLYP-D3(BJ)": 11.8, "CCSD(T)": 11.91}, {"member": "e⁻ + TiCl(NH2) → Ti(NH2)⁺ + Cl + 2 e⁻ (X = NH2, amido)", "ωB97M-V": 11.25, "PBE0-D3(BJ)": 11.29, "r²SCAN-D4": 11.49, "B2GP-PLYP-D3(BJ)": 11.32, "CCSD(T)": 11.46}, {"member": "e⁻ + TiCl(NMe2) → Ti(NMe2)⁺ + Cl + 2 e⁻ (X = NMe2, dimethylamido)", "note": "In B2GP-PLYP-D3(BJ), Ti(NMe2)⁺ slid away from the electronic state that it started in.", "ωB97M-V": 10.95, "PBE0-D3(BJ)": 10.97, "r²SCAN-D4": 11.04, "B2GP-PLYP-D3(BJ)": 11.06, "CCSD(T)": 11.15}, {"member": "e⁻ + TiCl(OH) → Ti(OH)⁺ + Cl + 2 e⁻ (X = OH, hydroxo)", "note": "In PBE0-D3(BJ) and r²SCAN-D4, Ti(OH)⁺ slid away from the electronic state that it started in.", "ωB97M-V": 11.54, "PBE0-D3(BJ)": 11.55, "r²SCAN-D4": 11.62, "B2GP-PLYP-D3(BJ)": 11.69, "CCSD(T)": 11.83}, {"member": "e⁻ + TiCl(OMe) → Ti(OMe)⁺ + Cl + 2 e⁻ (X = OMe, methoxo)", "ωB97M-V": 11.32, "PBE0-D3(BJ)": 11.32, "r²SCAN-D4": 11.34, "B2GP-PLYP-D3(BJ)": 11.36, "CCSD(T)": 11.44}, {"member": "e⁻ + TiCl(OEt) → Ti(OEt)⁺ + Cl + 2 e⁻ (X = OEt, ethoxo)", "ωB97M-V": 11.26, "PBE0-D3(BJ)": 11.24, "r²SCAN-D4": 11.26, "B2GP-PLYP-D3(BJ)": 11.29, "CCSD(T)": 11.37}], "agreement": {"margin": 0.05, "all methods": {"on_each_member's_sign": {"agree": 12, "disagree": 0}, "on_each_pair's_order": {"agree": 55, "disagree": 5, "too_close_to_tell": 6}}, "PBE0-D3(BJ) against ωB97M-V": {"on_each_member's_sign": {"agree": 12, "disagree": 0}, "on_each_pair's_order": {"agree": 57, "disagree": 0, "too_close_to_tell": 9}, "mean_difference": 0.03, "mean_absolute_difference_as_percent_of_the_mean_size": 0.4, "mean_absolute_difference_in_changes_between_members_as_percent_of_their_mean_size": 13.0}, "r²SCAN-D4 against ωB97M-V": {"on_each_member's_sign": {"agree": 12, "disagree": 0}, "on_each_pair's_order": {"agree": 55, "disagree": 4, "too_close_to_tell": 7}, "mean_difference": 0.152, "mean_absolute_difference_as_percent_of_the_mean_size": 1.3, "mean_absolute_difference_in_changes_between_members_as_percent_of_their_mean_size": 34.0}, "B2GP-PLYP-D3(BJ) against ωB97M-V": {"on_each_member's_sign": {"agree": 12, "disagree": 0}, "on_each_pair's_order": {"agree": 58, "disagree": 0, "too_close_to_tell": 8}, "mean_difference": 0.0658, "mean_absolute_difference_as_percent_of_the_mean_size": 0.6, "mean_absolute_difference_in_changes_between_members_as_percent_of_their_mean_size": 12.5}, "CCSD(T) against ωB97M-V": {"on_each_member's_sign": {"agree": 12, "disagree": 0}, "on_each_pair's_order": {"agree": 57, "disagree": 0, "too_close_to_tell": 9}, "mean_difference": 0.182, "mean_absolute_difference_as_percent_of_the_mean_size": 1.6, "mean_absolute_difference_in_changes_between_members_as_percent_of_their_mean_size": 16.8}}}, {"quantity": "the threshold at 0 K of dissociative attachment, with the electron on what remains, in eV", "methods_and_checks": ["A threshold is the least energy that an electron has to bring for the parts at rest, with no barrier or resonance calculated, and a negative one means that the step gives out energy. Single points in PySCF, in a triple-zeta basis with diffuse functions (quadruple zeta for CCSD(T)), on ωB97X-D3(BJ) structures, with a shared spin–orbit shift and, unless the value is vertical, zero-point energy. A member may never have been made. Each ion has the lowest form that any start reached. Other isomers weren't searched for, and may lie lower. Thresholds of attachment aren't checked against measurements."], "members": [{"member": "e⁻ + TiCpCl → TiCp⁻ + Cl (X = Cp)", "note": "The methods disagree on the spin of TiCp⁻: the quintet is lower in PBE0-D3(BJ) and r²SCAN-D4, by up to 0.15 eV. The relaxed TiCp⁻ is taken as the triplet in every method. In r²SCAN-D4, TiCp⁻ slid away from the electronic state that it started in.", "ωB97M-V": 5.0, "PBE0-D3(BJ)": 5.11, "r²SCAN-D4": 5.14, "B2GP-PLYP-D3(BJ)": 5.05, "CCSD(T)": 4.92}, {"member": "e⁻ + TiHCl → TiH⁻ + Cl (X = H)", "ωB97M-V": 4.23, "PBE0-D3(BJ)": 4.23, "r²SCAN-D4": 4.3, "B2GP-PLYP-D3(BJ)": 4.29, "CCSD(T)": 4.18}, {"member": "e⁻ + TiMeCl → TiMe⁻ + Cl (X = Me)", "ωB97M-V": 4.23, "PBE0-D3(BJ)": 4.28, "r²SCAN-D4": 4.39, "B2GP-PLYP-D3(BJ)": 4.28, "CCSD(T)": 4.18}, {"member": "e⁻ + TiEtCl → TiEt⁻ + Cl (X = Et)", "note": "TiEtCl has 1 further Ti–H contact at a bonding distance (2.10 Å).", "ωB97M-V": 4.31, "PBE0-D3(BJ)": 4.39, "r²SCAN-D4": 4.53, "B2GP-PLYP-D3(BJ)": 4.37, "CCSD(T)": 4.27}, {"member": "e⁻ + TiFCl → TiF⁻ + Cl (X = F)", "ωB97M-V": 4.0, "PBE0-D3(BJ)": 4.08, "r²SCAN-D4": 4.26, "B2GP-PLYP-D3(BJ)": 4.08, "CCSD(T)": 3.99}, {"member": "e⁻ + TiClBr → TiBr⁻ + Cl (X = Br)", "ωB97M-V": 3.78, "PBE0-D3(BJ)": 3.9, "r²SCAN-D4": 4.05, "B2GP-PLYP-D3(BJ)": 3.86, "CCSD(T)": 3.79}, {"member": "e⁻ + TiClI → TiI⁻ + Cl (X = I)", "ωB97M-V": 3.69, "PBE0-D3(BJ)": 3.82, "r²SCAN-D4": 3.96, "B2GP-PLYP-D3(BJ)": 3.77, "CCSD(T)": 3.71}, {"member": "e⁻ + TiCl(NH2) → Ti(NH2)⁻ + Cl (X = NH2, amido)", "ωB97M-V": 4.36, "PBE0-D3(BJ)": 4.44, "r²SCAN-D4": 4.61, "B2GP-PLYP-D3(BJ)": 4.42, "CCSD(T)": 4.31}, {"member": "e⁻ + TiCl(NMe2) → Ti(NMe2)⁻ + Cl (X = NMe2, dimethylamido)", "ωB97M-V": 4.37, "PBE0-D3(BJ)": 4.51, "r²SCAN-D4": 4.7, "B2GP-PLYP-D3(BJ)": 4.48, "CCSD(T)": 4.37}, {"member": "e⁻ + TiCl(OH) → Ti(OH)⁻ + Cl (X = OH, hydroxo)", "ωB97M-V": 4.4, "PBE0-D3(BJ)": 4.47, "r²SCAN-D4": 4.6, "B2GP-PLYP-D3(BJ)": 4.52, "CCSD(T)": 4.44}, {"member": "e⁻ + TiCl(OMe) → Ti(OMe)⁻ + Cl (X = OMe, methoxo)", "ωB97M-V": 4.5, "PBE0-D3(BJ)": 4.6, "r²SCAN-D4": 4.74, "B2GP-PLYP-D3(BJ)": 4.67, "CCSD(T)": 4.57}, {"member": "e⁻ + TiCl(OEt) → Ti(OEt)⁻ + Cl (X = OEt, ethoxo)", "ωB97M-V": 4.5, "PBE0-D3(BJ)": 4.61, "r²SCAN-D4": 4.74, "B2GP-PLYP-D3(BJ)": 4.67, "CCSD(T)": 4.56}], "agreement": {"margin": 0.05, "all methods": {"on_each_member's_sign": {"agree": 12, "disagree": 0}, "on_each_pair's_order": {"agree": 57, "disagree": 1, "too_close_to_tell": 8}}, "PBE0-D3(BJ) against ωB97M-V": {"on_each_member's_sign": {"agree": 12, "disagree": 0}, "on_each_pair's_order": {"agree": 60, "disagree": 0, "too_close_to_tell": 6}, "mean_difference": 0.0892, "mean_absolute_difference_as_percent_of_the_mean_size": 2.1, "mean_absolute_difference_in_changes_between_members_as_percent_of_their_mean_size": 11.2}, "r²SCAN-D4 against ωB97M-V": {"on_each_member's_sign": {"agree": 12, "disagree": 0}, "on_each_pair's_order": {"agree": 57, "disagree": 0, "too_close_to_tell": 9}, "mean_difference": 0.221, "mean_absolute_difference_as_percent_of_the_mean_size": 5.2, "mean_absolute_difference_in_changes_between_members_as_percent_of_their_mean_size": 20.2}, "B2GP-PLYP-D3(BJ) against ωB97M-V": {"on_each_member's_sign": {"agree": 12, "disagree": 0}, "on_each_pair's_order": {"agree": 60, "disagree": 0, "too_close_to_tell": 6}, "mean_difference": 0.0908, "mean_absolute_difference_as_percent_of_the_mean_size": 2.1, "mean_absolute_difference_in_changes_between_members_as_percent_of_their_mean_size": 12.2}, "CCSD(T) against ωB97M-V": {"on_each_member's_sign": {"agree": 12, "disagree": 0}, "on_each_pair's_order": {"agree": 60, "disagree": 0, "too_close_to_tell": 6}, "mean_difference": -0.00667, "mean_absolute_difference_as_percent_of_the_mean_size": 0.9, "mean_absolute_difference_in_changes_between_members_as_percent_of_their_mean_size": 14.7}}}]}